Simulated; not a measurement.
{"formula": "FeSc7Cl12", "space_group": "R-3", "property": "electric field gradients and quadrupole couplings", "method": {"name": "r²SCAN", "program": "dft", "known_error": "In our tests on 74 crystals, none a known magnet or with a U, 83 quadrupole couplings lay typically 10% from the measured ones, but small ones can be far off, and in four salts with nearly degenerate d orbitals Fe's Mössbauer splittings were mostly 1.6 to 3 times too large."}, "notes": ["The gradients are for atoms at rest. Vzz is the tensor's principal value of largest size. A coupling is the size of eQVzz/h, for the isotope's tabulated quadrupole moment Q (Stone, IAEA, INDC(NDS)-0833, 2021). A site's number counts its element's sites in the structure's order.", "The gradients are those of the magnetic state, whose order, uneven filling of the orbitals or slight distortion can give a site a gradient or an asymmetry that the structure's symmetry forbids. Where it makes a site's atoms differ, the largest is given. An NQR line leaves out the hyperfine field of that order, which would split it.", "The remaining notes are on the crystal's structure and ground state.", "r²SCAN can choose the wrong magnetic order, or give one to a crystal that really has none."], "caution": "Some of these results are doubtful; see the notes after them.", "structure": {"cell": {"a": 13.297, "c": 9.189}, "sites": [["Fe", "3a", 0, 0, 0], ["Sc", "3b", 0, 0, 0.5], ["Sc", "18f", 0.0437, 0.1664, 0.8572], ["Cl", "18f", 0.0213, 0.5851, 0.6573], ["Cl", "18f", 0.0468, 0.1693, 0.3363]], "relaxed_in": "r²SCAN", "starting_structure": "a guess, made by putting other elements into another crystal's structure, and relaxing or resizing it with learned potentials"}, "values": {"sites": {"Fe": {"Vzz_1e21_V_per_m2": 7.83, "asymmetry": 0.01}, "Sc1": {"Vzz_1e21_V_per_m2": 0.37, "asymmetry": 0.06, "isotope": "45Sc", "quadrupole_coupling_size_MHz": 1.99, "highest_NQR_line_MHz": 0.427}, "Sc2": {"Vzz_1e21_V_per_m2": -3.62, "asymmetry": 0.44, "isotope": "45Sc", "quadrupole_coupling_size_MHz": 19.3, "highest_NQR_line_MHz": 4.05}, "Cl1": {"Vzz_1e21_V_per_m2": -5.67, "asymmetry": 0.93, "Vzz_axis": "at 89° to its shortest bond (to Sc)", "isotope": "35Cl", "quadrupole_coupling_size_MHz": 11.2, "highest_NQR_line_MHz": 6.35}, "Cl2": {"Vzz_1e21_V_per_m2": 2.29, "asymmetry": 0.19, "Vzz_axis": "at 22° to its shortest bond (to Sc)", "isotope": "35Cl", "quadrupole_coupling_size_MHz": 4.53, "highest_NQR_line_MHz": 2.28}}}, "ground_state": {"method": "r²SCAN", "program": "dft", "energy_above_hull_meV_per_atom": 0, "magnetic_order": "antiferromagnetic"}, "notes_on_the_results": {"notes": ["By Löwdin's projections, Cl1's p orbital along the axis of Vzz holds 1.91 electrons, and the two across it 1.81 each on average; Cl2's p orbital along the axis of Vzz holds 1.79 electrons, and the two across it 1.83 each on average. These counts move charge from anions to cations, so they compare only between sites with like neighbours, and to about 0.03 electron. In our tests an imbalance of under 0.2 electron followed the gradient poorly.", "Where the asymmetry is near 1, Vzz's sign and axis say little.", "The remaining notes are on the crystal's structure and ground state.", "Without a U, the gap in r²SCAN of a compound with moments on an open d shell can be several times too narrow."]}, "run_times": {"this_property": ["r²SCAN single point with electric field gradients (40 atoms, 108 k-points, spin-polarised): 7.0 min on 16 vCPUs (AMD EPYC).", "r²SCAN single point (40 atoms, 108 k-points, spin-polarised): 13 min on 16 vCPUs (AMD EPYC).", "Together these used 5.3 vCPU-hours."]}}